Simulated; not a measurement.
{"series": "2.82 guests per nm² at the asymmetric 61.9° boundary (1 -5 5)/(-7 -1 1) (Σ17) of Mo (bcc)", "what_changes": "the guest", "about": "These values are gathered from the members' own records, and the series may have further members that aren't given here. A pair of members is compared in the methods that have both. The methods disagree on it if two put it in opposite orders, each by more than any stated margin, and it's otherwise too close to tell if one is within that margin. Signs are counted likewise. A percentage is null where the mean size is within the margin. Agreement between methods doesn't show that they're right.", "quantities": [{"quantity": "the added specific resistance at 300 K, in fΩ m²", "methods_and_checks": ["Plane-wave DFT, of one flat boundary in a small repeat, which r²SCAN relaxed from learned potentials' proposals. Clean, it has about 0.95 fΩ m² in r²SCAN. A resistance is from the Landauer transmission, and leaves out the perfect crystals' ballistic one. We found no usable measurement of what a known amount of an impurity adds to a boundary's resistance. On elemental metals' clean boundaries this method missed its lab check, as in earlier studies, since real polycrystals resisted up to several times as much. These energies haven't been compared with measurements."], "members": [{"member": "C", "r²SCAN": 0.157, "PBEsol": 0.154, "LAK": 0.161}, {"member": "O", "note": "The host has changed its form, which the added resistance includes. With the guests taken out again, r²SCAN relaxes it to 0.43 eV a repeat above the clean form, where it has 0.965 fΩ m² against the clean form's 0.952. Fewer than two of the independent searches ended on a form that r²SCAN puts within 0.03 J/m² of this one, so a lower one may well exist.", "r²SCAN": 0.195, "PBEsol": 0.186, "LAK": 0.199}], "agreement": {"margin": 0.02, "all methods": {"on_each_member's_sign": {"agree": 2, "disagree": 0}, "on_each_pair's_order": {"agree": 1, "disagree": 0}}, "PBEsol against r²SCAN": {"on_each_member's_sign": {"agree": 2, "disagree": 0}, "on_each_pair's_order": {"agree": 1, "disagree": 0}, "mean_difference": -0.006, "mean_absolute_difference_as_percent_of_the_mean_size": 3.4, "mean_absolute_difference_in_changes_between_members_as_percent_of_their_mean_size": 15.8}, "LAK against r²SCAN": {"on_each_member's_sign": {"agree": 2, "disagree": 0}, "on_each_pair's_order": {"agree": 1, "disagree": 0}, "mean_difference": 0.004, "mean_absolute_difference_as_percent_of_the_mean_size": 2.3, "mean_absolute_difference_in_changes_between_members_as_percent_of_their_mean_size": 0.0}}}, {"quantity": "the segregation energy from the bulk, in eV for each guest, which favours the boundary if negative", "methods_and_checks": ["Plane-wave DFT, of one flat boundary in a small repeat, which r²SCAN relaxed from learned potentials' proposals. Clean, it has about 0.95 fΩ m² in r²SCAN. A resistance is from the Landauer transmission, and leaves out the perfect crystals' ballistic one. We found no usable measurement of what a known amount of an impurity adds to a boundary's resistance. On elemental metals' clean boundaries this method missed its lab check, as in earlier studies, since real polycrystals resisted up to several times as much. These energies haven't been compared with measurements."], "members": [{"member": "C", "r²SCAN": -2.28, "PBEsol": -2.32, "RPBE": -2.07}, {"member": "O", "note": "The host has changed its form, which the added resistance includes. With the guests taken out again, r²SCAN relaxes it to 0.43 eV a repeat above the clean form, where it has 0.965 fΩ m² against the clean form's 0.952. Fewer than two of the independent searches ended on a form that r²SCAN puts within 0.03 J/m² of this one, so a lower one may well exist.", "r²SCAN": -2.59, "PBEsol": -2.55, "RPBE": -2.47}], "agreement": {"margin": 0.1, "all methods": {"on_each_member's_sign": {"agree": 2, "disagree": 0}, "on_each_pair's_order": {"agree": 1, "disagree": 0}}, "PBEsol against r²SCAN": {"on_each_member's_sign": {"agree": 2, "disagree": 0}, "on_each_pair's_order": {"agree": 1, "disagree": 0}, "mean_difference": 0.0, "mean_absolute_difference_as_percent_of_the_mean_size": 1.6, "mean_absolute_difference_in_changes_between_members_as_percent_of_their_mean_size": 25.8}, "RPBE against r²SCAN": {"on_each_member's_sign": {"agree": 2, "disagree": 0}, "on_each_pair's_order": {"agree": 1, "disagree": 0}, "mean_difference": 0.165, "mean_absolute_difference_as_percent_of_the_mean_size": 6.8, "mean_absolute_difference_in_changes_between_members_as_percent_of_their_mean_size": 29.0}}}]}